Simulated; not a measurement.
{"formula": "CaMg(CO3)2", "space_group": "R-3", "property": "the elastic constants, and the bulk, shear and Young's moduli", "method": {"name": "small strains, starting from the crystal as relaxed in PBE", "program": "our DFT code", "run_in": "PBE", "as_run": ["Our DFT code strained the relaxed crystal, in PBE."], "by_quantity": ["bulk modulus: PBE, Hill's mean"], "in_general": "The cell is strained slightly along each independent direction, its atoms are relaxed, and the elastic constants are read from the stresses, in the ground state's own method and magnetic order. The moduli are Hill's means for a dense polycrystal at 0 K. They say how a perfect crystal gives at first, and nothing of when it yields or breaks. Our DFT code, VASP or ABINIT gives the forces and stresses, and our own scripts fit the constants to them. Outside our DFT code they also relax the atoms, and they correct VASP's stress for its cutoff."}, "notes": ["Our DFT code strained the relaxed crystal, in PBE."], "values": {"bulk_modulus_in_GPa": 87, "shear_modulus_in_GPa": 43, "Young's_modulus_in_GPa": 111}, "structure": {"cell": {"a": 4.856, "c": 16.222}, "sites": [["Ca", "3a", 0, 0, 0], ["Mg", "3b", 0, 0, 0.5], ["C", "6c", 0, 0, 0.2428], ["O", "18f", 0.0325, 0.2813, 0.2439]], "relaxed_in": "PBE", "starting_structure": "a measured one from the Crystallography Open Database"}, "notes_on_the_results": {"notes": ["Elastic constants in GPa (atoms relaxed under strains of about 1%, x along a and y in the plane of a and b): C₁₁ = 188, C₁₂ = 63.9, C₁₃ = 53.0, C₃₃ = 105, C₄₄ = 36.6, C₁₄ = 15.9, C₁₅ = −10.8.", "A polycrystal, by Hill's mean: bulk modulus 87.3 GPa, shear modulus 43.1 GPa, Young's modulus 111 GPa, Poisson's ratio 0.29."]}, "run_times": {"this_calculation": ["Our DFT code, PBE relaxation in a fixed cell for the elastic constants, 4 runs (10 atoms, 196 k-points): from 16 s (4 steps) to 27 s (6 steps) on 16 vCPUs, summing to 80 s."]}}